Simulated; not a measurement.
{"formula": "SmFeO3", "space_group": "Pnma", "property": "the gap in a hybrid made for molecules, with unscreened exchange at long range", "method": {"name": "a long-range corrected hybrid, starting from the crystal as relaxed in r²SCAN+U (U = 2.5 eV on Fe)", "program": "dft", "settings": {"hybrid": "LC-wPBE"}, "run_in": "LC-ωPBE", "as_run": ["The DFT code calculated the crystal as relaxed in r²SCAN+U, with no atom moved and in its magnetic order, in LC-ωPBE, which has no exact exchange at short range and 100% at long range, on PBE."], "in_general": "CAM-B3LYP (Yanai et al., 2004) and LC-ωPBE (Vydrov and Scuseria, 2006) lack a crystal's screening. Spin–orbit coupling and zero-point motion are left out. Allowing for those, in our tests CAM-B3LYP's gaps were 1 to 3 eV too wide in semiconductors and main-group oxides, and LC-ωPBE's 4 to 5, reaching 5 and 7 with partly filled d shells. CAM-B3LYP was within about 1 eV in alkali halides and alkaline-earth fluorides. The DFT code gives the levels and the moments. Our own scripts find the band edges, taking levels between the k-mesh's points from a like hybrid of shorter range.", "caveats": ["The 4f electrons of Sm are held in the core, so these bands lack their levels, some of which may really lie inside a gap.", "Our PAW files hold the 4f electrons of Sm in the core, as those of a trivalent ion, so its 4f moments and levels are left out unless a method treats that shell by name."]}, "notes": ["The DFT code calculated the crystal as relaxed in r²SCAN+U, with no atom moved and in its magnetic order, in LC-ωPBE, which has no exact exchange at short range and 100% at long range, on PBE.", "The 4f electrons of Sm are held in the core, so these bands lack their levels, some of which may really lie inside a gap."], "values": {"band_gap_by_LC-ωPBE_in_eV": 8.88}, "structure": {"cell": {"a": 5.626, "b": 7.716, "c": 5.384}, "sites": [["Sm", "4c", 0.061, 0.25, 0.5157], ["Fe", "4a", 0, 0, 0], ["O", "4c", 0.4697, 0.25, 0.4024], ["O", "8d", 0.2012, 0.5512, 0.3]], "relaxed_in": "r²SCAN+U (U = 2.5 eV on Fe)", "starting_structure": "a measured one from the Crystallography Open Database"}, "notes_on_the_results": {"notes": ["Band gap (LC-ωPBE): 8.88 eV, direct, at the zone-boundary point k = (0, 0.5, 0.5). r²SCAN+U's own gap is 2.67 eV, and direct. Here k is in the reciprocal axes of the conventional cell.", "Moments in LC-ωPBE: Fe 4.00 (3.93 before) μB, with a net moment of 0.00 μB per formula unit."]}, "run_times": {"this_calculation": ["LC-ωPBE single point (20 atoms, 36 k-points, spin-polarised): 2.6 min on 16 vCPUs (Intel Xeon).", "The DFT code, double-range-separated hybrid single point with band energies (20 atoms, 36 k-points, bands at 8 k-points, spin-polarised): 6.2 min on 16 vCPUs (AMD EPYC).", "Together these used 2.4 vCPU-hours."]}}